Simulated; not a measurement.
{"formula": "LaYAu", "space_group": "Amm2", "property": "relaxed structure and formation energy", "method": {"name": "r²SCAN", "program": "our DFT code", "known_error": "On alloys and other crystals with few anions or none in our tests, it missed measured formation enthalpies by 0.05 eV per atom and volumes by 1.5% on average. Its competing phases and elements may have used any of our builds. Put on one zero, their energies agreed within 0.13 meV per atom in nine of ten, but about one magnetic run in fifty ended in another state."}, "notes": ["A learned potential took the relaxation's first steps, and DFT finished it. No distortion of lower symmetry was looked for, except any that an order of spins or orbitals brings, so the crystal may be unstable against one.", "The values with spin–orbit coupling rest on a further run, with no atom moved. All the others leave it out. In our tests on six compounds, our DFT code and VASP differed by 0.01 eV per atom on average in the coupling's effect on the formation energy.", "The hull is built from a list of measured and predicted phases of these elements, in the same method. Most of those were relaxed by a learned potential and then loosely by DFT, which in a few left the potential's cell as it was.", "In our tests the cohesive energies of 22 transition metals missed by 0.4 eV per atom on average, and a compound carries its elements' errors in proportion.", "The states at the Fermi level are averaged over about 0.1 eV.", "A label such as La1 counts that element's sites, in the structure's order.", "The formation energy is relative to double hcp La, hcp Y (ferromagnetic in r²SCAN, unlike the real metal; the moments lower that metal by about 40 meV per Y atom) and fcc Au.", "Our list of phases has no other structure of this formula, so none was compared."], "structure": {"cell": {"a": 5.043, "b": 12.23, "c": 8.462}, "sites": [["La", "2a", 0, 0, 0], ["La", "4d", 0, 0.194, 0.4012], ["Y", "2b", 0.5, 0, 0.3154], ["Y", "4e", 0.5, 0.1387, 0.7099], ["Au", "2a", 0, 0, 0.6297], ["Au", "4e", 0.5, 0.1587, 0.0546]], "relaxed_in": "r²SCAN", "before_relaxation": {"source": "a calculated one from the Alexandria database", "space_group": "Amm2", "cell": {"a": 5.037, "b": 12.395, "c": 8.412}, "sites": [["La", "2a", 0, 0, 0], ["La", "4d", 0, 0.195, 0.3987], ["Y", "2b", 0.5, 0, 0.3199], ["Y", "4e", 0.5, 0.1372, 0.7099], ["Au", "2a", 0, 0, 0.6256], ["Au", "4e", 0.5, 0.1586, 0.0578]]}}, "values": {"formation_energy_eV_per_atom": -0.625, "energy_above_hull_meV_per_atom": 46, "cohesive_energy_eV_per_atom": 4.45, "band_gap_eV": 0.0, "states_at_fermi_level_per_eV_per_atom": 0.78, "unenhanced_sommerfeld_coefficient_mJ_per_K2_per_mol_of_atoms": 1.84, "density_g_per_cm3": 8.11, "volume_Å3_per_atom": 29.0, "magnetic_order": "none", "formation_energy_with_spin_orbit_eV_per_atom": -0.656, "band_gap_with_spin_orbit_eV": 0.0, "states_at_fermi_level_with_spin_orbit_per_eV_per_atom": 0.78, "dimensions_of_bonding": 3, "is_polar": true, "nearest_neighbours_Å": {"Y–Au": 2.81, "La–Au": 3.06}, "neighbours": {"La1": "5 Au (1 at 3.13 and 4 at 3.22 Å), 2 Y at 3.67 Å and 2 La at 3.83 Å", "La2": "5 Au (1 at 3.06, 2 at 3.36 and 2 at 3.89 Å), 6 Y (2 at 3.54, 2 at 3.63 and 2 at 3.69 Å) and 1 La at 3.83 Å", "Y1": "4 Au (2 at 2.94 and 2 at 3.66 Å, the nearest two 83° apart), 6 La (4 at 3.54 and 2 at 3.67 Å) and 2 Y at 3.75 Å [distorted cuboctahedron]", "Y2": "4 Au (1 at 2.81, 1 at 2.93 and 2 at 3.11 Å), 2 Y at 3.39 and 3.75 Å and 4 La (2 at 3.63 and 2 at 3.69 Å)", "Au1": "3 La (2 at 3.06 and 1 at 3.13 Å) and 6 Y (4 at 3.11 and 2 at 3.66 Å)", "Au2": "3 Y (1 at 2.81, 1 at 2.93 and 1 at 2.94 Å), 6 La (2 at 3.22, 2 at 3.36 and 2 at 3.89 Å) and 1 Au at 3.88 Å"}, "lowest_mixture_of_other_formulas": [{"formula": "La2Au", "space_group": "Pnma", "share_of_atoms": 0.5, "formation_energy_eV_per_atom": -0.632, "structure_is_from": "the Materials Project"}, {"formula": "Y2Au", "space_group": "Pnma", "share_of_atoms": 0.5, "formation_energy_eV_per_atom": -0.709, "structure_is_from": "the Materials Project"}], "energy_above_that_mixture_meV_per_atom": 46}, "notes_on_the_results": {"notes": ["No lower state came from starting with parallel or opposed spins."]}, "run_times": {"relaxation_and_ground_state": ["The learned potential PET-MAD, first guess at the structure, which DFT may not use (9 atoms): 14 s on 4 vCPUs (AMD EPYC).", "Our DFT code, r²SCAN single point, 10 runs (9 atoms): from 12 s (144 k-points, light settings) to 2.4 min (45 k-points, spin-polarised) on 4 vCPUs (Intel Xeon), summing to 8.9 min.", "Our DFT code, r²SCAN single point, 4 runs (18 atoms, spin-polarised, light settings): from 12 s to 49 s (both of those: 72 k-points) on 16 vCPUs, summing to 2.0 min.", "Our DFT code, r²SCAN relaxation (9 atoms, 150 k-points, 7 steps): 23 s on 16 vCPUs (Intel Xeon).", "Our DFT code, r²SCAN single point with band energies (9 atoms, 192 k-points, bands at 156 k-points): 14 s on 16 vCPUs (AMD EPYC).", "Our DFT code, r²SCAN single point with density of states (9 atoms, 90 k-points, 720-point k-mesh for the density of states): 25 s on 16 vCPUs (Intel Xeon).", "Our DFT code, r²SCAN+SOC single point with density of states (9 atoms, 90 k-points, 720-point k-mesh for the density of states): 69 s on 16 vCPUs (Intel Xeon).", "Together these used 1.7 vCPU-hours."]}}